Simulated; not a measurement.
{"material": "amorphous Sn₆₄In₁₇Si₁₀W₉ oxide", "nominal_atomic_percent": {"In": 5.66, "O": 66.72, "Si": 3.33, "Sn": 21.3, "W": 3.0}, "how_its_cells_were_made": "The learned potential PET-MAD-S 1.6 cooled 6 melts of about 99 atoms (starting temperature 3100 to 3500 K) at 69 to 77 K/ps, with its pressure corrected to DFT's, to 45% of their starting temperature, and then to 300 K in a few ps. VASP, in r²SCAN+rVV10 without spin, then relaxed each glass's atoms and volume at 0 K. Springs kept the hot anions from pairing. So fast a quench leaves more disorder than a real glass has, and the composition may really crystallise or unmix.", "cell": "Number 3 of 6. One cell's values scatter about the glass's.", "atoms_in_the_cell": {"In": 4, "O": 65, "Si": 4, "Sn": 21, "W": 3}, "structure": {"method": "A learned potential's quench, last relaxed in r²SCAN+rVV10 by our DFT code.", "cubic_cell_side_angstrom": 10.878, "positions_angstrom": {"In": [[4.69, 6.34, 2.89], [5.22, 8.16, 0.2], [2.04, 5.42, 7.09], [6.89, 8.65, 3.04]], "O": [[8.12, 2.34, 4.35], [0.86, 9.73, 1.64], [4.79, 3.81, 10.34], [10.12, 3.92, 7.14], [6.9, 10.34, 1.85], [9.94, 3.33, 1.85], [2.89, 1.34, 10.26], [9.36, 8.55, 2.31], [7.7, 4.76, 5.18], [4.29, 6.16, 0.8], [0.15, 6.47, 4.05], [0.16, 9.13, 4.1], [7.54, 2.93, 7.44], [8.88, 7.74, 5.09], [6.33, 0.48, 7.17], [9.01, 9.49, 10.52], [8.32, 1.31, 1.13], [3.67, 9.65, 8.16], [9.86, 3.84, 10.02], [2.91, 7.33, 7.04], [1.44, 2.19, 2.85], [3.03, 1.84, 5.04], [0.12, 1.48, 0.16], [5.77, 1.15, 10.71], [8.66, 1.11, 9.56], [0.33, 8.0, 6.29], [8.91, 9.42, 7.79], [4.61, 4.46, 3.89], [2.02, 4.97, 2.44], [1.9, 3.72, 10.72], [9.83, 0.26, 2.93], [4.89, 7.37, 9.2], [6.38, 4.83, 1.99], [3.78, 2.66, 1.8], [9.18, 0.77, 6.65], [7.0, 7.68, 1.12], [8.82, 5.78, 1.17], [0.43, 6.11, 8.16], [7.57, 3.47, 0.32], [0.55, 9.35, 8.54], [4.65, 8.37, 2.28], [5.02, 3.82, 7.85], [2.91, 10.36, 3.11], [3.8, 9.23, 5.62], [3.14, 5.27, 9.08], [7.65, 10.16, 4.4], [6.32, 2.17, 2.71], [2.63, 7.25, 3.46], [8.62, 6.46, 7.45], [4.37, 1.52, 8.26], [1.91, 10.79, 6.03], [2.27, 3.35, 7.41], [6.05, 9.71, 9.75], [9.64, 6.9, 9.77], [6.59, 8.56, 6.52], [0.09, 2.43, 5.12], [5.2, 0.29, 4.41], [6.96, 5.68, 10.13], [0.7, 1.27, 8.2], [5.63, 2.61, 5.49], [6.27, 7.02, 4.15], [2.12, 4.96, 4.94], [1.63, 7.28, 0.67], [5.66, 6.22, 7.03], [3.57, 9.56, 0.19]], "Si": [[10.49, 9.72, 2.67], [7.46, 5.08, 0.71], [1.65, 5.97, 3.71], [10.46, 7.81, 4.81]], "Sn": [[3.26, 3.09, 9.15], [10.03, 0.13, 8.55], [4.8, 8.11, 7.32], [6.54, 3.74, 3.95], [7.91, 0.79, 3.05], [2.48, 5.58, 0.29], [7.47, 10.76, 10.76], [10.12, 7.84, 8.06], [5.64, 2.79, 0.95], [1.9, 2.0, 0.99], [1.37, 1.84, 6.43], [4.33, 10.86, 9.7], [9.19, 2.71, 5.96], [9.59, 5.1, 8.59], [1.99, 9.13, 7.1], [7.32, 6.63, 5.86], [5.29, 5.44, 9.04], [7.74, 10.2, 6.35], [8.93, 7.7, 0.56], [2.59, 8.73, 1.79], [2.91, 3.34, 3.58]], "W": [[5.9, 2.29, 7.18], [9.51, 2.56, 0.41], [3.55, 10.81, 4.69]]}}, "density": {"method": "The volume that VASP's r²SCAN+rVV10 gave after the learned potential's quench.", "known_error": "It was 4% from the measured density (root mean square) in 45 oxide glasses and dense films.", "g_per_cm3": 6.01}, "thermal_conductivity": {"method": "Calculated by the harmonic theory of Allen and Feldman, in r²SCAN+rVV10 without spin, by our plane-wave PAW DFT code. That relaxed the cell's atoms again at its volume, to 0.003 eV/Å, and found its force constants by perturbation theory, at 500 eV and Γ. They were interpolated to 4×4×4 wavevectors, with the long-ranged forces of the Born charges. A mode's diffusivity sums its couplings to the others by the heat flux, and we gave that sum's delta function a Gaussian's standard deviation of 1.2 meV, which is four spacings of the lower half of the modes. The modes have Bose–Einstein statistics, and the structure is frozen at every temperature. Anharmonicity, the long free paths of sound waves, any electrons' heat and a film's interfaces are left out.", "known_error": "It usually reads low, and it failed its check on films. For about 55 bulk oxide glasses at room temperature, it gave a median 0.8 of the measured value, and 0.65 to 1.1 for eight in ten. About a quarter of those were measured as diffusivities, which we multiplied by our own heat capacities. For 19 oxide and nitride films the median was 0.8 too, but that range was 0.5 to 1.6, and it predicted the changes between one laboratory's films no better than assuming none. In–Zn and In–Ga–Zn oxides read 0.45 to 0.75, and no oxide of Hf or Zr could be checked. Other temperatures are nearly unchecked, and the cold values can be much lower still, as Si₃N₄'s was at 100 K.", "at_300_k_w_per_m_k": 0.668, "along_x_y_and_z_at_300_k_w_per_m_k": [0.598, 0.748, 0.658], "by_temperature_w_per_m_k": {"100 K": 0.38, "150 K": 0.498, "200 K": 0.577, "250 K": 0.63, "300 K": 0.668, "400 K": 0.715, "500 K": 0.741, "600 K": 0.757}}, "dielectric_response": {"method": "Perturbation theory in r²SCAN+rVV10 by our DFT code, on a shifted 2×2×2 mesh, with the ions' part from the harmonic modes at Γ. One soft mode can dominate that part in a cell.", "known_error": "These weren't themselves checked against measurements. In 356 oxide cells both constants were a median 2% above those of a method in VASP, whose static constant erred by about 25% against measured oxides. That one was 1.6 to 1.8 times too high for five of nine films with much La or Zr, and only 0.4 to 0.6 of the four highest measured constants, those of Nb₂O₅, SrTa₂O₆, LaLuO₃ and a bismuth borate.", "electronic_dielectric_constant": 3.88, "static_dielectric_constant": 14.6, "mean_born_charges_e": {"In": 3.32, "O": -1.97, "Si": 3.32, "Sn": 4.11, "W": 5.0}}, "run_times": ["r²SCAN+rVV10 relaxation, perturbation theory with a field and Allen–Feldman sums in our DFT code (97 atoms): 647 s on 16 vCPUs (Intel Xeon)."]}